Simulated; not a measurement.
{"formula": "LaB3O6", "space_group": "P2_1/c", "property": "Bader charges", "method": {"name": "r²SCAN, with Bader's analysis of the density", "program": "our DFT code", "known_error": "In our tests on over 100 crystals, our DFT code's and VASP's mean charges of an element differed by 0.01 e in the median, and by about 0.3 e at most, in perchlorates, where our DFT code's match a calculation with all the electrons."}, "notes": ["Sites are numbered by element in the order of the structure's list, and are given only where an element's atoms differ by 0.05 e or more.", "A Bader charge is not an oxidation state: in a salt it's usually smaller, and in an alloy it also counts how the atoms share the space.", "Our own script averages the atoms' charges, and gives any maximum of the density on a bond between two like atoms of a non-metal or metalloid to those atoms.", "The remaining notes are on the crystal's structure and ground state.", "The measured crystal that matches it was made under high pressure, and may be only metastable at normal pressure.", "The gap in r²SCAN is typically 20 to 30% too narrow, by our tests."], "values": {"mean_charges_e": {"La": 2.27, "B": 2.44, "O": -1.6}, "charges_of_unlike_sites_e": {"O1": -1.63, "O2": -1.61, "O3": -1.61, "O4": -1.52, "O5": -1.61, "O6": -1.61}, "mean_basin_volumes_Å3": {"La": 17.9, "B": 1.1, "O": 11.6}}, "structure": {"cell": {"a": 4.242, "b": 11.734, "c": 7.313, "beta": 91.14}, "sites": [["La", "4e", 0.2194, 0.1241, 0.3815], ["B", "4e", 0.1956, 0.0937, 0.874], ["B", "4e", 0.3112, 0.6218, 0.4274], ["B", "4e", 0.3233, 0.666, 0.7887], ["O", "4e", 0.153, 0.6275, 0.6104], ["O", "4e", 0.2066, 0.524, 0.3191], ["O", "4e", 0.2206, 0.7159, 0.3079], ["O", "4e", 0.2501, 0.5904, 0.9367], ["O", "4e", 0.3329, 0.1679, 0.7367], ["O", "4e", 0.3494, 0.1206, 0.0463]], "relaxed_in": "r²SCAN", "starting_structure": "a measured one from the Crystallography Open Database"}, "ground_state": {"method": "r²SCAN", "program": "our DFT code", "energy_above_hull_meV_per_atom": 2, "magnetic_order": "none"}, "run_times": {"this_property": ["Our DFT code, r²SCAN single point with Bader charges (40 atoms, 120 k-points): 31 s on 16 vCPUs (AMD EPYC)."]}}